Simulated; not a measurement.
{"formula": "SrMg6In4", "space_group": "P-6m2", "property": "relaxed structure and formation energy", "method": {"name": "r²SCAN", "program": "dft", "known_error": "On alloys and other crystals with few anions or none in our tests, it missed measured formation enthalpies by 0.05 eV per atom and volumes by 1.5% on average. Its competing phases and elements may have used one too. Put on one zero, their energies agreed within 0.13 meV per atom in nine of ten, but about one magnetic run in fifty ended in another state."}, "notes": ["A learned potential took the relaxation's first steps, and DFT finished it. No distortion of lower symmetry was looked for, except any that an order of spins or orbitals brings, so the crystal may be unstable against one.", "The hull is built from a list of measured and predicted phases of these elements, in the same method. Most of those were relaxed by a learned potential and then loosely by DFT, which in a few left the potential's cell as it was.", "The states at the Fermi level are averaged over about 0.1 eV.", "A label such as Mg1 counts that element's sites, in the structure's order.", "Our list of phases has no other structure of this formula, so none was compared."], "structure": {"cell": {"a": 8.325, "c": 4.645}, "sites": [["Sr", "1a", 0, 0, 0], ["Mg", "3j", 0.5336, 0.4664, 0], ["Mg", "3k", 0.2073, 0.7927, 0.5], ["In", "1c", "1/3", "2/3", 0], ["In", "3k", 0.8004, 0.1996, 0.5]], "relaxed_in": "r²SCAN", "before_relaxation": {"source": "a calculated one from the Alexandria database", "space_group": "P-6m2", "cell": {"a": 8.388, "c": 4.662}, "sites": [["Sr", "1a", 0, 0, 0], ["Mg", "3j", 0.534, 0.466, 0], ["Mg", "3k", 0.2064, 0.7936, 0.5], ["In", "1c", "1/3", "2/3", 0], ["In", "3k", 0.8011, 0.1989, 0.5]]}}, "values": {"formation_energy_eV_per_atom": -0.234, "energy_above_hull_meV_per_atom": 17, "cohesive_energy_eV_per_atom": 2.2, "band_gap_eV": 0.0, "states_at_fermi_level_per_eV_per_atom": 0.3, "unenhanced_sommerfeld_coefficient_mJ_per_K2_per_mol_of_atoms": 0.71, "density_g_per_cm3": 4.13, "volume_Å3_per_atom": 25.35, "magnetic_order": "none", "dimensions_of_bonding": 3, "is_polar": false, "nearest_neighbours_Å": {"Mg–In": 2.89, "Sr–In": 3.7}, "neighbours": {"Sr": "6 In at 3.70 Å and 12 Mg (6 at 3.79 and 6 at 4.19 Å)", "Mg1": "5 In (1 at 2.89 and 4 at 3.02 Å), 6 Mg (2 at 3.32 and 4 at 3.43 Å) and 2 Sr at 4.19 Å", "Mg2": "4 In (2 at 2.94 and 2 at 2.95 Å), 6 Mg (2 at 3.15 and 4 at 3.43 Å) and 2 Sr at 3.79 Å", "In1": "9 Mg (3 at 2.89 and 6 at 2.95 Å)", "In2": "6 Mg (2 at 2.94 and 4 at 3.02 Å), 2 In at 3.34 Å and 2 Sr at 3.70 Å"}, "lowest_mixture_of_other_formulas": [{"formula": "Mg3In", "space_group": "Pm-3m", "share_of_atoms": 0.727, "formation_energy_eV_per_atom": -0.111, "structure_is_from": "the Materials Project"}, {"formula": "SrIn2", "space_group": "P6_3/mmc", "share_of_atoms": 0.273, "formation_energy_eV_per_atom": -0.621, "structure_is_from": "the Materials Project"}], "energy_above_that_mixture_meV_per_atom": 17}, "notes_on_the_results": {"notes": ["The formation energy is relative to fcc Sr (ferromagnetic in r²SCAN, unlike the real metal; the moments lower it by about 8 meV per atom), hcp Mg and tetragonal In.", "The relaxed crystal is itself among the listed phases, one from Alexandria.", "No moments survive from a start with parallel spins."]}, "run_times": {"relaxation_and_ground_state": ["The learned potential PET-MAD, first guess at the structure, which DFT may not use (11 atoms): 9 s on 4 vCPUs (Intel Xeon).", "r²SCAN single point, 4 runs (11 atoms): from 13 s (200 k-points, light settings) to 28 s (396 k-points) on 4 vCPUs (AMD EPYC), summing to 91 s.", "r²SCAN relaxation, 2 runs (11 atoms, 4 steps): 10 s (200 k-points) and 15 s (396 k-points) on 16 vCPUs (AMD EPYC).", "r²SCAN single point with band energies (11 atoms, 225 k-points, bands at 88 k-points): 16 s on 16 vCPUs (AMD EPYC).", "Together these used 18 vCPU-minutes."]}}